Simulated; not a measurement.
{"title": "Electromigration barriers: the Sc adatom on ScSi(001)", "crystal": {"formula": "ScSi", "structure": "CrB type", "space group": "Cmcm (63)", "r²SCAN conventional cell's edges in Å, and its angles": [3.992, 9.892, 3.663, 90.0, 90.0, 90.0]}, "face": "An ideal cut, bare and relaxed, with no search for a reconstruction or segregation. It has Sc and Si outermost.", "method": "Plane-wave PAW DFT, in a periodic slab of 60 atoms, 9.3 Å thick, with its lowest layers held, about 15 Å of vacuum and a dipole correction, at the perfect crystal's lattice at 0 K, with no spin–orbit coupling or zero-point energy. The learned potential PET-MAD proposed the starting structures, and gives none of the values. Structures and vibrations are r²SCAN's, without spin, with 0.25 eV of Gaussian smearing and k-points about 0.21 Å⁻¹ apart. Energies are single points on an interpolated mesh that is twice as fine, extrapolated from 0.15 eV of smearing to none, each with a search for lower electronic and magnetic states at 0.32 Å⁻¹. PBEsol and RPBE take those structures, scaled to their own volumes of the crystal. The smooth cutoff's middle is 360 eV in r²SCAN and 360 eV in the others.", "lab_check": "This method missed its lab check. The main method differed from 11 measured barriers of a metal's own adatom, on faces of Al, Cu, Ir, Rh and W, by 22% on average (9 too high), and gave no value for 1 more. Our limit for passing is 20%. Vacancies, formation energies and compounds' faces are unchecked.", "our_tests": "In r²SCAN, on pure metals, larger slabs moved 47 defects' easiest barriers on average by 5% of their mean size (0.29 eV at most, and 8 by over 10%), their formation energies by 10% (0.22 eV, and 22), and 39 activation energies by 4% (0.28 eV, and 7). Denser k-points moved barriers and activation energies by under 1% on average, and δD's prefactor by up to twofold. Compounds' faces weren't tested so. A search can miss a lower form or route. ", "about": "As this defect travels it carries 1 Sc atom with it. A migration barrier is the highest saddle of the lowest route found on which the defect advances without end, over the lowest form that has the same atoms, which needn't lie on that route. How much it carries depends on its number too, so the activation energy adds its formation energy, with atoms taken from or given to the bulk. That is an effective energy at 300 °C, with the chemical potentials that the bulk's single defects set at the exact composition. δD is its number per area in equilibrium, with its vibrations' entropy, times its diffusion coefficient and an atom's volume, on a terrace with no steps or thermal expansion. Neither δD nor the activation energy is given where it forms for under 0.15 eV in this slab, since a face with so cheap a defect wouldn't stay as it was cut. Rates are from classical harmonic transition-state theory, with the forms in equilibrium with each other, and are poor for barriers under about 0.15 eV. All methods use r²SCAN's vibrations of all the free atoms, in which any mode under 0.7 THz counts as that, but for a saddle's unstable one. Diffusion is that of a walk on the listed hops. A hop with no prefactor of its own takes that of r²SCAN's limiting one, and a form with no vibrations of its own takes the entropy of r²SCAN's lowest. The walk's count of parallel paths can be threefold off. The temperatures stand for a working chip, an accelerated test and the hottest step in making its wiring, at zero pressure. The current's force isn't calculated here. Lengths are in Å, volumes in Å³, charges in e and moments in μB. Bader charges are rough, and are left out where the program found their basins unstable.", "search": {"about": "The potential tried the extra atom's hops, alone and in exchange with a neighbour. The defect could have at most two further misplaced atoms or empty sites, within about 5 Å, and no deeper than 1.6 Å. That width left out its displaced neighbours. A second search, from another seed, went on from the first. It sought no saddle over 7 eV. r²SCAN screened the likely hops by single points, and refined the lowest routes by climbing-image elastic bands.", "on the potential": {"forms": 4, "elastic bands": 41}, "in r²SCAN": {"single points": 12, "relaxations": 2, "elastic bands": 3}}, "supercell": [[9.979, 4.9457, 0.0], [0.0, 9.8915, 0.0], [0.0, 0.0, 24.0]], "top layers of the clean face, in r²SCAN": {"Si": {"mean Bader charge": -1.41}, "Sc": {"mean Bader charge": 1.5}}, "forms, with energies over each method's lowest": [{"form": 1, "energy, eV": {"r²SCAN": 0.0, "PBEsol": 0.0, "RPBE": 0.0}, "in r²SCAN": {"parts": [{"part": "Sc adatom", "height over the top": 1.31, "straight beneath": "Sc, 3.2 down", "neighbours": {"Si": "2 at 2.57", "Sc": "1 at 3.21, 2 at 3.24, 1 at 3.31"}, "Bader charge": 0.96, "moment": 0.48}], "structure": {"elements, in order": "Si10Sc10Si20Sc21", "positions": [[3.9916, 4.1474, 6.5], [1.9958, 10.6898, 8.3317], [5.9874, 9.0931, 6.5], [3.9916, 5.744, 8.3317], [7.9832, 4.1474, 6.5], [5.9874, 10.6898, 8.3317], [0.0, 4.1474, 6.5], [7.9832, 5.744, 8.3317], [1.9958, 9.0931, 6.5], [0.0, 5.744, 8.3317], [3.9916, 11.2661, 6.5], [1.9958, 3.5712, 8.3317], [5.9874, 6.3203, 6.5], [3.9916, 8.5169, 8.3317], [7.9832, 11.2661, 6.5], [5.9874, 3.5712, 8.3317], [0.0, 1.3746, 6.5], [7.9832, 8.5169, 8.3317], [1.9958, 6.3203, 6.5], [0.0, 8.5169, 8.3317], [3.992, 4.1486, 10.2061], [2.0034, 10.6857, 12.0515], [3.9947, 4.1364, 13.8976], [2.0352, 10.4952, 15.8538], [5.987, 9.0944, 10.2061], [3.9884, 5.7255, 12.0351], [5.9843, 9.0821, 13.8975], [4.0231, 5.5194, 15.8256], [7.9859, 4.1567, 10.2136], [5.9907, 10.6713, 12.0352], [7.9651, 4.1087, 13.9009], [5.9558, 10.4649, 15.8257], [0.0, 4.1518, 10.2141], [7.9754, 5.7399, 12.0516], [0.0002, 4.1367, 13.8933], [7.9429, 5.5495, 15.8545], [1.9931, 9.1025, 10.2136], [0.0, 5.7229, 12.0559], [2.0137, 9.0545, 13.9007], [0.0002, 5.5553, 15.8142], [3.9908, 11.2648, 10.2151], [1.9956, 3.5514, 12.0386], [4.0129, 11.2182, 13.9069], [2.0021, 3.5797, 15.665], [5.9882, 6.3192, 10.2151], [3.995, 8.492, 12.0354], [5.966, 6.2725, 13.9069], [4.0183, 8.4583, 15.6618], [7.9871, 11.266, 10.2161], [5.984, 3.5461, 12.0353], [7.9677, 11.2125, 13.9362], [5.9602, 3.5123, 15.6621], [-0.0001, 1.3778, 10.2236], [7.9835, 8.4972, 12.0386], [-0.0002, 1.3381, 13.9386], [7.9772, 8.5256, 15.6648], [1.9919, 6.3203, 10.216], [-0.0002, 8.5114, 12.0606], [2.0114, 6.2671, 13.9359], [0.0, 8.4546, 15.6191], [0.0, 1.5057, 17.1428]]}}}], "hops, with energies likewise": [{"hop": 1, "from form": 1, "to form": 1, "moves": ["Sc goes 3.23 Å, from off the sites to Sc's site", "Sc goes 3.23 Å, from Sc's site to off the sites"], "saddle, eV": {"r²SCAN": 1.32, "PBEsol": 1.2, "RPBE": 1.24}, "r²SCAN Vineyard prefactor from form 1, THz": 23.0}, {"hop": 2, "from form": 1, "to form": 1, "moves": ["Sc goes 5.33 Å"], "saddle, eV": {"r²SCAN": 1.71, "PBEsol": 1.94, "RPBE": 1.71}, "r²SCAN Vineyard prefactor from form 1, THz": 23.0}], "directions": {"along [100]": {"the hops in one period of r²SCAN's route, each in some orientation and sense": [1], "limiting hop": {"r²SCAN": 1, "PBEsol": 1, "RPBE": 1}, "migration barrier, eV": {"r²SCAN": 1.32, "PBEsol": 1.2, "RPBE": 1.24, "spread": "0.11 eV, or 9% of their mean size"}, "activation energy, with its formation, eV": {"r²SCAN": 2.83, "PBEsol": 2.6, "RPBE": 2.64, "spread": "0.23 eV, or 8% of their mean size"}, "rates": {"r²SCAN unstable mode, i THz": 0.9, "r²SCAN Vineyard prefactor from form 1, in the fixed cell, THz": 23.0, "log10 of the passages over one such saddle each way, per second, over the number of defects in the lowest form": {"100 °C": {"r²SCAN": -4.4, "PBEsol": -2.9, "RPBE": -3.4, "spread": 1.5}, "300 °C": {"r²SCAN": 1.8, "PBEsol": 2.8, "RPBE": 2.4, "spread": 1.0}, "400 °C": {"r²SCAN": 3.5, "PBEsol": 4.4, "RPBE": 4.0, "spread": 0.9}}}, "log10 of the defect's own diffusion coefficient at 300 °C, in cm²/s": {"r²SCAN": -13.0, "PBEsol": -12.0, "RPBE": -12.4}, "log10 of δD, in cm³/s": {"100 °C": {"r²SCAN": -47.7, "PBEsol": -44.6, "RPBE": -45.1, "spread": 3.1}, "300 °C": {"r²SCAN": -34.3, "PBEsol": -32.3, "RPBE": -32.6, "spread": 2.0}, "400 °C": {"r²SCAN": -30.6, "PBEsol": -28.9, "RPBE": -29.2, "spread": 1.7}}, "limiting saddle, in r²SCAN": {"moving atoms": [{"element": "Sc", "off the straight line": 0.56, "neighbours": {"Si": "1 at 2.73, 1 at 2.88, 1 at 2.90, 1 at 2.95", "Sc": "1 at 2.91, 1 at 3.03, 1 at 3.06"}, "Bader charge": 1.14}, {"element": "Sc", "off the straight line": 0.52, "neighbours": {"Si": "1 at 2.73, 1 at 2.78, 1 at 2.83, 1 at 3.18", "Sc": "1 at 2.99, 1 at 3.02, 1 at 3.06"}, "Bader charge": 1.17, "moment": -0.26}], "structure": {"elements, in order": "Si10Sc10Si20Sc21", "positions": [[3.9916, 4.1474, 6.5], [1.9958, 10.6898, 8.3317], [5.9874, 9.0931, 6.5], [3.9916, 5.744, 8.3317], [7.9832, 4.1474, 6.5], [5.9874, 10.6898, 8.3317], [0.0, 4.1474, 6.5], [7.9832, 5.744, 8.3317], [1.9958, 9.0931, 6.5], [0.0, 5.744, 8.3317], [3.9916, 11.2661, 6.5], [1.9958, 3.5712, 8.3317], [5.9874, 6.3203, 6.5], [3.9916, 8.5169, 8.3317], [7.9832, 11.2661, 6.5], [5.9874, 3.5712, 8.3317], [0.0, 1.3746, 6.5], [7.9832, 8.5169, 8.3317], [1.9958, 6.3203, 6.5], [0.0, 8.5169, 8.3317], [3.984, 4.1599, 10.2303], [1.995, 10.6507, 11.9853], [4.0614, 4.148, 13.9657], [1.9823, 10.4702, 15.8061], [5.9893, 9.1045, 10.2015], [3.9657, 5.7315, 12.0947], [5.9072, 9.1692, 13.8767], [4.1618, 5.5453, 15.9094], [7.9836, 4.157, 10.1994], [5.9964, 10.7123, 12.0049], [8.0513, 4.2121, 13.8826], [5.7954, 10.7004, 15.8203], [0.0063, 4.1588, 10.2345], [7.9792, 5.7627, 12.0054], [-0.0582, 4.116, 14.0086], [8.1461, 5.7508, 15.8258], [1.9948, 9.0716, 10.1834], [0.0203, 5.7234, 12.1093], [1.9934, 9.0077, 13.8835], [-0.1451, 5.4813, 15.9575], [3.9911, 11.2751, 10.195], [1.9928, 3.5414, 12.0739], [3.9639, 11.2353, 13.7635], [3.4113, 2.8465, 16.3298], [5.9681, 6.3251, 10.2179], [3.9776, 8.4977, 12.015], [6.0085, 6.3254, 13.8994], [3.9873, 8.546, 15.6636], [8.0057, 11.269, 10.2198], [6.0069, 3.5834, 12.0338], [7.9658, 11.2587, 13.9192], [6.2203, 3.6495, 15.6841], [0.0006, 1.3829, 10.195], [7.9705, 8.5284, 12.0432], [0.0307, 1.3353, 13.771], [7.7132, 8.6025, 15.6921], [1.9916, 6.3108, 10.2249], [0.0107, 8.4904, 12.0233], [1.9892, 6.1459, 14.1225], [-0.002, 8.5406, 15.6625], [0.3559, 2.6712, 16.4698]]}}}, "across [100]": {"the hops in one period of r²SCAN's route, each in some orientation and sense": [2], "limiting hop": {"r²SCAN": 2, "PBEsol": 2, "RPBE": 2}, "migration barrier, eV": {"r²SCAN": 1.71, "PBEsol": 1.94, "RPBE": 1.71, "spread": "0.23 eV, or 13% of their mean size"}, "activation energy, with its formation, eV": {"r²SCAN": 3.22, "PBEsol": 3.34, "RPBE": 3.1, "spread": "0.24 eV, or 8% of their mean size"}, "rates": {"r²SCAN unstable mode, i THz": 1.7, "r²SCAN Vineyard prefactor from form 1, in the fixed cell, THz": 23.0, "log10 of the passages over one such saddle each way, per second, over the number of defects in the lowest form": {"100 °C": {"r²SCAN": -9.7, "PBEsol": -12.8, "RPBE": -9.7, "spread": 3.1}, "300 °C": {"r²SCAN": -1.7, "PBEsol": -3.7, "RPBE": -1.6, "spread": 2.1}, "400 °C": {"r²SCAN": 0.6, "PBEsol": -1.2, "RPBE": 0.6, "spread": 1.8}}}, "log10 of the defect's own diffusion coefficient at 300 °C, in cm²/s": {"r²SCAN": -16.0, "PBEsol": -18.0, "RPBE": -16.0}, "log10 of δD, in cm³/s": {"100 °C": {"r²SCAN": -52.5, "PBEsol": -54.1, "RPBE": -50.8, "spread": 3.3}, "300 °C": {"r²SCAN": -37.3, "PBEsol": -38.3, "RPBE": -36.2, "spread": 2.1}, "400 °C": {"r²SCAN": -33.1, "PBEsol": -33.9, "RPBE": -32.2, "spread": 1.7}}, "limiting saddle, in r²SCAN": {"moving atoms": [{"element": "Sc", "off the straight line": 1.11, "neighbours": {"Si": "1 at 2.56", "Sc": "1 at 3.02, 1 at 3.40"}, "Bader charge": 0.49}], "structure": {"elements, in order": "Si10Sc10Si20Sc21", "positions": [[3.9916, 4.1474, 6.5], [1.9958, 10.6898, 8.3317], [5.9874, 9.0931, 6.5], [3.9916, 5.744, 8.3317], [7.9832, 4.1474, 6.5], [5.9874, 10.6898, 8.3317], [0.0, 4.1474, 6.5], [7.9832, 5.744, 8.3317], [1.9958, 9.0931, 6.5], [0.0, 5.744, 8.3317], [3.9916, 11.2661, 6.5], [1.9958, 3.5712, 8.3317], [5.9874, 6.3203, 6.5], [3.9916, 8.5169, 8.3317], [7.9832, 11.2661, 6.5], [5.9874, 3.5712, 8.3317], [0.0, 1.3746, 6.5], [7.9832, 8.5169, 8.3317], [1.9958, 6.3203, 6.5], [0.0, 8.5169, 8.3317], [3.9909, 4.1517, 10.2106], [1.9957, 10.6807, 12.0484], [4.0131, 4.1717, 13.9076], [2.0105, 10.4682, 15.836], [5.9872, 9.0969, 10.2072], [3.9998, 5.7419, 12.0388], [5.9858, 9.1105, 13.9137], [3.9814, 5.5447, 15.8429], [7.9852, 4.1552, 10.2118], [5.9794, 10.6823, 12.0345], [7.9777, 4.163, 13.9109], [5.9863, 10.5045, 15.8267], [0.0007, 4.1597, 10.2197], [7.9825, 5.7394, 12.0481], [-0.0058, 4.1541, 13.9251], [7.9691, 5.5455, 15.8391], [1.9936, 9.1005, 10.2125], [-0.0014, 5.7429, 12.0463], [2.0026, 9.0925, 13.9059], [-0.0503, 5.6663, 15.7704], [3.9885, 11.2695, 10.2104], [2.0044, 3.5602, 12.0562], [3.9962, 11.2357, 13.9193], [2.0477, 3.4741, 15.6354], [5.9897, 6.3242, 10.211], [3.9941, 8.5029, 12.0375], [5.9891, 6.2993, 13.9299], [3.9983, 8.5168, 15.6886], [7.983, 11.2685, 10.2161], [5.9896, 3.5594, 12.0362], [7.9493, 11.2491, 13.8962], [5.9852, 3.5797, 15.6949], [0.0004, 1.3798, 10.2189], [7.976, 8.5058, 12.0452], [-0.0016, 1.3437, 13.9526], [7.9588, 8.4938, 15.7061], [1.9963, 6.3212, 10.2206], [-0.0005, 8.5133, 12.0464], [2.0206, 6.2901, 13.9199], [-0.0035, 8.5659, 15.6928], [0.3664, 4.4101, 17.963]]}}}}, "for reference, copper's adatom on (111), calculated alike": {"migration barrier, eV": {"r²SCAN": 0.05, "PBEsol": 0.05, "RPBE": 0.05}, "activation energy, with its formation, eV": {"r²SCAN": 0.94, "PBEsol": 0.99, "RPBE": 0.75}}, "doubts": ["Some of these results are doubtful; see the notes after them."], "notes_on_the_results": {"doubts": ["Some of its structures, but not all, have moments on the slab's held underside, and their magnetism lowers them by up to 0.04 eV in r²SCAN. So that much of its energies' differences may not be the defect's own.", "The search found other magnetic states, lower by up to 0.26 eV in r²SCAN, 0.04 eV in PBEsol and 0.04 eV in RPBE. Their energies are used, but their structures weren't relaxed again. r²SCAN tends to overstate metals' magnetism."]}, "run_times": ["r²SCAN relaxation of the crystal, and its stresses in each functional, in the DFT code (4 atoms): 109 s on 16 vCPUs (AMD EPYC).", "r²SCAN relaxation of the clean face in the DFT code (12 atoms): 17 s on 16 vCPUs (AMD EPYC).", "r²SCAN relaxation, 3 runs (60 to 61 atoms): 9 to 22 s each on one H100.", "r²SCAN single point, with a search for lower electronic states, in the DFT code, 4 runs (60 to 61 atoms): 25 to 39 s each on one H100.", "PBEsol single point, with a search for lower electronic states, in the DFT code, 4 runs (60 to 61 atoms): 13 to 24 s each on one H100.", "RPBE single point, with a search for lower electronic states, in the DFT code, 4 runs (60 to 61 atoms): 13 to 36 s each on one H100.", "r²SCAN vibrations in the DFT code (60 atoms): 33 s on one H100.", "search for forms and paths on a learned potential, 2 runs (61 atoms): 265 to 350 s each on 16 vCPUs (AMD EPYC).", "r²SCAN single points on proposed structures in the DFT code, 2 runs (61 atoms): 13 to 25 s each on one H100.", "r²SCAN climbing-image elastic band in the DFT code, 3 runs (61 atoms): 31 to 39 s each on one H100.", "r²SCAN vibrations, for some of the atoms, in the DFT code, 8 runs (61 atoms): 55 to 78 s each on one H100."]}